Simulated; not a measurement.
{"formula": "La2NiScO6", "space_group": "P2_1/c", "property": "band gap", "method": {"name": "HSE06, without phonons or spin–orbit coupling", "program": "dft", "known_error": "In our tests on 44 magnetic insulators of 3d metals, HSE06 missed the measured gap, mostly an edge of absorption, by 0.7 eV on average, and was usually too wide."}, "notes": ["Whether the gap is direct is judged in the zone of the magnetic cell, which is twice as large as the crystal's primitive cell and folds its bands.", "The remaining notes are on the crystal's structure and ground state.", "r²SCAN+U can choose the wrong magnetic order, or give one to a crystal that really has none."], "structure": {"cell": {"a": 5.514, "b": 5.485, "c": 9.755, "beta": 123.05}, "sites": [["La", "4e", 0.2382, 0.0279, 0.7465], ["Ni", "2a", 0, 0, 0], ["Sc", "2d", 0.5, 0, 0.5], ["O", "4e", 0.1654, 0.2297, 0.4575], ["O", "4e", 0.2211, 0.7109, 0.4549], ["O", "4e", 0.3354, 0.0136, 0.2533]], "relaxed_in": "r²SCAN+U (U = 2.4 eV on Ni)", "starting_structure": "a calculated one from the Alexandria database"}, "values": {"band_gap_eV": 2.41, "gap_type": "indirect", "least_direct_gap_eV": 2.59, "sizes_of_the_largest_moments_within_atomic_spheres_μB": {"Ni": 0.89}}, "ground_state": {"method": "r²SCAN+U", "program": "dft", "energy_above_hull_meV_per_atom": 39, "band_gap_eV": 0.9, "magnetic_order": "antiferromagnetic"}, "run_times": {"this_property": ["HSE06 single point with band energies (40 atoms, 18 k-points, bands at 7 k-points, spin-polarised): 3.9 min on 32 vCPUs (AMD EPYC)."]}}